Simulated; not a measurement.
{"formula": "FeAs", "space_group": "P6_3/mmc", "property": "relaxed structure and formation energy", "method": {"name": "r²SCAN", "program": "dft", "known_error": "On magnetic metals in our tests, it missed measured formation enthalpies by 0.08 eV per atom and volumes by 2% on average. Its competing phases and elements may have used any of our builds. Put on one zero, their energies agreed within 0.13 meV per atom in nine of ten, but about one magnetic run in fifty ended in another state."}, "notes": ["A learned potential took the relaxation's first steps, and DFT finished it. No distortion of lower symmetry was looked for, except any that an order of spins or orbitals brings, so the crystal may be unstable against one.", "The hull is built from a list of measured and predicted phases of these elements, in the same method. Most of those were relaxed by a learned potential and then loosely by DFT, which in a few left the potential's cell as it was.", "In our tests the cohesive energies of 22 transition metals missed by 0.4 eV per atom on average, and a compound carries its elements' errors in proportion.", "The states at the Fermi level are averaged over about 0.1 eV.", "r²SCAN puts the magnetic metals Cr, Fe and Co too low in energy beside many of their compounds, so one that has been made can seem unstable, most of all where that element is among its competing phases. In our tests, the formation energies of CoSb, Co₂P, Zr₂Co, HfCo₂, FeGe, FeSi and Cr₃Si lay about 0.1 to 0.2 eV per atom above measured ones, but those of Pt's alloys with Cr or Fe (CrPt₃, FePt, FePt₃ and Fe₃Pt) lay about as far below.", "r²SCAN can give a metal moments that are too large, or that the real one lacks, and can choose the wrong order."], "caution": "Some of these results are doubtful; see the notes after them.", "structure": {"cell": {"a": 3.715, "c": 5.043}, "sites": [["Fe", "2a", 0, 0, 0], ["As", "2c", "1/3", "2/3", 0.25]], "relaxed_in": "r²SCAN", "before_relaxation": {"source": "a calculated one from the Open Quantum Materials Database", "space_group": "P6_3/mmc", "cell": {"a": 3.645, "c": 4.871}, "sites": [["Fe", "2a", 0, 0, 0], ["As", "2c", "1/3", "2/3", 0.25]]}}, "values": {"formation_energy_eV_per_atom": -0.058, "energy_above_hull_meV_per_atom": 48, "cohesive_energy_eV_per_atom": 3.83, "band_gap_eV": 0.0, "states_at_fermi_level_per_eV_per_atom": 0.53, "unenhanced_sommerfeld_coefficient_mJ_per_K2_per_mol_of_atoms": 1.24, "density_g_per_cm3": 7.2, "volume_Å3_per_atom": 15.07, "magnetic_order": "antiferromagnetic", "kind_of_order_is_decided_in_this_method": true, "net_moment_μB_per_formula_unit": 0.0, "dimensions_of_bonding": 3, "is_polar": false, "nearest_neighbours_Å": {"Fe–As": 2.49}, "neighbours": {"Fe": "6 As at 2.49 Å and 2 Fe at 2.52 Å [FeAs₆ octahedron, angles 83 to 97°]", "As": "6 Fe at 2.49 Å"}, "lowest_mixture_of_other_formulas": [{"formula": "FeAs2", "space_group": "Pnnm", "share_of_atoms": 0.722, "formation_energy_eV_per_atom": -0.134, "structure_is_from": "the Materials Project"}, {"formula": "Fe14As", "space_group": "P-1", "share_of_atoms": 0.278, "formation_energy_eV_per_atom": -0.029, "structure_is_from": "our own calculations"}], "energy_above_that_mixture_meV_per_atom": 48}, "measured": ["Measured on FeAs (Pnma): band gap 0 eV (metallic, no gap).", "Measured on FeAs (phase not stated): density 7.85 g/cm³ (298 K, orthorhombic crystals).", "Measured on FeAs (Pnma): density 7.83 g/cm³ (298 K).", "Measured on FeAs (westerveldite, Pnma): formation enthalpy -43.51 kJ/mol (298.15 K).", "Measured on FeAs (westerveldite, Pnma): formation enthalpy -43.51 kJ/mol, or -0.2255 eV/atom (298.15 K).", "Measured on FeAs (Pnma): volume 13.82 Å³/atom (diffraction).", "Measured on FeAs (Pnma): volume 13.81 Å³/atom (diffraction)."], "notes_on_the_results": {"notes": ["Through its 6 As, Fe shares faces with 2 Fe, edges with 6 Fe, and corners with 12 Fe (Fe–As–Fe 129°).", "The formation energy is relative to ferromagnetic bcc Fe and black As (not its usual form).", "Another structure of this formula, a measured one (COD 9007667) in space group Pnma, lies 48 meV per atom below the crystal. That structure has a formation energy of −0.105 eV per atom and 14.0 Å³ per atom, and is listed with 8 atoms in its primitive cell. On its own mesh of k-points, that structure's gap is zero in r²SCAN (a full calculation may find another magnetic order, and a gap that differs by about 1 eV).", "The relaxed crystal is itself among the listed phases, one built by analogy.", "In its magnetic order, a distortion strains the crystal by up to 1.7% and shifts atoms by up to 0.05 Å, which is averaged out in the structure that is given."]}, "run_times": {"relaxation_and_ground_state": ["The learned potential PET-OMat, first guess at the structure, which DFT may not use (4 atoms): 9 s on 4 vCPUs (AMD EPYC).", "r²SCAN single point, 5 runs (spin-polarised): from 10 s (4 atoms, 245 k-points) to 21 s (8 atoms, 484 k-points, light settings) on 4 vCPUs, summing to 76 s.", "r²SCAN relaxation (4 atoms, 800 k-points, spin-polarised, 10 steps): 77 s on 4 vCPUs (AMD EPYC).", "r²SCAN relaxation (4 atoms, 3,900 k-points, spin-polarised, 7 steps): 87 s on 16 vCPUs (Intel Xeon).", "r²SCAN single point, 5 runs (light settings): from 4 s (4 atoms, 968 k-points) to 18 s (8 atoms, 432 k-points, spin-polarised) on 4 vCPUs, summing to 58 s.", "r²SCAN single point, 9 runs (spin-polarised): from 14 s (16 atoms, 288 k-points, light settings) to 48 s (16 atoms, 1,300 k-points) on 16 vCPUs, summing to 3.9 min.", "r²SCAN relaxation, 6 runs (spin-polarised): from 8 s (8 atoms, 320 k-points, 4 steps) to 55 s (16 atoms, 160 k-points, 11 steps) on 16 vCPUs, summing to 2.7 min.", "r²SCAN single point with band energies (16 atoms, 1,300 k-points, bands at 190 k-points, spin-polarised): 1.7 min on 16 vCPUs (Intel Xeon).", "Together these used 2.9 vCPU-hours."]}}